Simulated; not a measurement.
{"formula": "RbScSiSe4", "space_group": "P2_1/m", "property": "effective masses", "method": {"name": "r²SCAN+rVV10 without spin–orbit coupling or phonons, as the bare bands' conductivity masses, averaged over each edge's carriers at 300 K", "program": "The DFT code and BoltzTraP2 26.3.1", "known_error": "In our tests against HSE06 with spin–orbit coupling, r²SCAN's mean masses were 8% off for the electrons of 12 semiconductors and 13% off for the holes of nine, which were mostly too light."}, "notes": ["A carrier's mass is the harmonic mean over directions.", "The distance to the next band is the least at one k-point, among the states within 0.1 eV of the edge.", "Coordinates of k are in the reciprocal axes of the conventional cell.", "The remaining notes are on the crystal's structure and ground state.", "The gap in r²SCAN+rVV10 is typically 20 to 30% too narrow, by our tests."], "structure": {"cell": {"a": 6.389, "b": 6.889, "c": 9.141, "beta": 109.14}, "sites": [["Rb", "2e", 0.2392, 0.25, 0.054], ["Sc", "2e", 0.224, 0.25, 0.5493], ["Si", "2e", 0.7763, 0.25, 0.6615], ["Se", "2e", 0.5424, 0.25, 0.4187], ["Se", "2e", 0.5792, 0.25, 0.8238], ["Se", "4f", 0.0177, 0.504, 0.698]], "relaxed_in": "r²SCAN+rVV10", "starting_structure": "a calculated one from the Alexandria database"}, "values": {"electron_mass_mₑ": 1.3, "electron_masses_by_direction_mₑ": {"along b": 0.65, "at 8° from a": 1.4, "at 8° from the normal to the ab plane": 11}, "electron_density_of_states_mass_mₑ": 1.8, "effective_density_of_conduction_states_at_300_K_per_cm3": 6e+19, "conduction_bottom_at": "zone-boundary point k = (0.5, 0, −0.5)", "distance_to_the_next_conduction_band_eV": 0.24, "hole_mass_mₑ": 1.0, "hole_masses_by_direction_mₑ": {"along b": 0.37, "at 6° from the normal to the bc plane": 8.6, "at 6° from c": 13}, "hole_density_of_states_mass_mₑ": 3.4, "effective_density_of_valence_states_at_300_K_per_cm3": 1.5e+20, "valence_top_at": "Γ", "distance_to_the_next_valence_band_eV": 0.37}, "ground_state": {"method": "r²SCAN+rVV10", "program": "dft", "energy_above_hull_meV_per_atom": 30, "magnetic_order": "none"}, "run_times": {"this_property": ["r²SCAN+rVV10 single point with band energies, 6 runs (14 atoms, 24 k-points): from 8 s (bands at 48 k-points) to 38 s (bands at 320 k-points) on 16 vCPUs (Intel Xeon), summing to 2.8 min.", "r²SCAN+rVV10 single point with band energies (14 atoms, 24 k-points, bands at 1 k-point): 13 s on 4 vCPUs (Intel Xeon).", "BoltzTraP2, band interpolation and Boltzmann transport (14 atoms, 5 bands, 771 irreducible k-points): 26 s on 4 vCPUs (AMD EPYC).", "Together these used 47 vCPU-minutes."]}}